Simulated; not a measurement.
{"formula": "MnP4O11", "space_group": "P2_1/c", "property": "effective masses", "method": {"name": "r²SCAN+U without spin–orbit coupling or phonons, as the bare bands' conductivity masses, averaged over each edge's carriers at 300 K", "program": "The DFT code and BoltzTraP2 26.3.1"}, "notes": ["A carrier's mass is the harmonic mean over directions.", "The distance to the next band is the least at one k-point, among the states within 0.1 eV of the edge.", "The moments are held in their order, which a real crystal may have lost at 300 K. Another order, even of nearly the same energy, can halve or double a heavy mass.", "Values are capped at 50 mₑ. A heavier mass is only rough, and the interpolation's noise can make it far too light.", "These masses can depend strongly on the U, and with the same U two codes differed by a quarter in one of our tests. Real carriers in such a crystal may hop as small polarons, which are left out.", "Coordinates of k are in the reciprocal axes of the conventional cell.", "The remaining notes are on the crystal's structure and ground state.", "In our tests on oxides of divalent Mn or Ni, the gap in r²SCAN with a U was mostly too narrow, by up to 1.8 eV.", "r²SCAN+U can choose the wrong magnetic order, or give one to a crystal that really has none."], "caution": "Some of these results are doubtful; see the notes after them.", "values": {"electron_mass_mₑ": 0.56, "electron_masses_by_direction_mₑ": {"at 5° from the normal to the bc plane": 0.53, "along b": 0.55, "at 5° from c": 0.61}, "electron_density_of_states_mass_mₑ": 0.55, "effective_density_of_conduction_states_at_300_K_per_cm3": 1e+19, "conduction_bottom_at": "Γ", "distance_to_the_next_conduction_band_of_its_spin_eV": 0.89, "hole_mass_mₑ": "over 50", "hole_masses_by_direction_mₑ": {"at 8° from the normal to the ab plane": "over 50", "at 8° from a": "over 50", "along b": "over 50"}, "hole_density_of_states_mass_mₑ": 23, "effective_density_of_valence_states_at_300_K_per_cm3": 2.7e+21, "valence_top_at": "zone-boundary point k = (0.5, 0, 0)", "distance_to_the_next_valence_band_of_its_spin_eV": 0.0}, "structure": {"cell": {"a": 8.284, "b": 12.501, "c": 11.423, "beta": 131.36}, "sites": [["Mn", "4e", 0.0086, 0.469, 0.2368], ["P", "4e", 0.0006, 0.7113, 0.4001], ["P", "4e", 0.3445, 0.5035, 0.1598], ["P", "4e", 0.3508, 0.1517, 0.1007], ["P", "4e", 0.3504, 0.6672, 0.732], ["O", "4e", 0.0018, 0.6023, 0.3521], ["O", "4e", 0.0368, 0.1926, 0.6885], ["O", "4e", 0.1661, 0.2172, 0.0695], ["O", "4e", 0.2115, 0.5316, 0.1984], ["O", "4e", 0.2242, 0.7334, 0.578], ["O", "4e", 0.2209, 0.6047, 0.751], ["O", "4e", 0.2598, 0.0131, 0.5001], ["O", "4e", 0.2915, 0.0829, 0.9746], ["O", "4e", 0.4644, 0.0933, 0.26], ["O", "4e", 0.4849, 0.1017, 0.7643], ["O", "4e", 0.4873, 0.7435, 0.3625]], "relaxed_in": "r²SCAN+U (U = 1.7 eV on Mn)", "starting_structure": "a measured one from the Crystallography Open Database"}, "ground_state": {"method": "r²SCAN+U", "program": "dft", "energy_above_hull_meV_per_atom": 0, "magnetic_order": "antiferromagnetic", "kind_of_order_is_decided_in_this_method": false}, "notes_on_the_results": {"notes": ["Holes, whose edge lies at the zone-boundary point k = (0.5, 0, 0): 51 mₑ at 8° from the normal to the ab plane, 330 at 8° from a and 3200 along b, with a harmonic mean of 130. Their density-of-states mass, with all bands and valleys, is 22.7 mₑ. At the edge's own wavevector, the next band of its spin lies 0.01 eV lower. Among the states within 0.1 eV of the edge, that vertical distance falls to zero.", "The remaining notes are on the crystal's structure and ground state.", "The magnetic order is undecided, since the lowest states are too close to rank with confidence.", "The gap depends on the order: in r²SCAN+U and on the same k-points, another state, with a net moment of 2.5 μB per formula unit, has a gap that is 0.07 eV narrower."], "on_the_method": {"known_error": "We have no test on magnets or on bands as narrow as its holes', whose masses depend strongly on the functional and the U, and whose real carriers often hop as small polarons."}}, "run_times": {"this_property": ["r²SCAN+U single point with band energies, 6 runs (64 atoms, 48 k-points, spin-polarised): from 89 s (bands at 1 k-point) to 16 min (bands at 320 k-points) on 16 vCPUs (AMD EPYC), summing to 46 min.", "BoltzTraP2, band interpolation and Boltzmann transport (64 atoms, 12 bands, 261 irreducible k-points): 4 s on 4 vCPUs (AMD EPYC).", "Together these used 12 vCPU-hours."]}}